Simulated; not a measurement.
{"series": "CH2C(C)NH2* → CHC(C)NH2* + H*, on the clean faces of conductors", "what_changes": "the face", "about": "These values are gathered from the members' own records, and the series may have further members that aren't given here. A pair of members is compared in the methods that have both. The methods disagree on it if two put it in opposite orders, each by more than any stated margin, and it's otherwise too close to tell if one is within that margin. Signs are counted likewise. A percentage is null where the mean size is within the margin. Agreement between methods doesn't show that they're right.", "quantities": [{"quantity": "the reaction's energy, in eV", "methods_and_checks": ["Plane-wave PAW DFT. rev-vdW-DF2 made the structures and vibrations, from starts that learned potentials proposed, and r²SCAN+rVV10, optB88-vdW and RPBE are single points on those structures. optB88-vdW is close kin to rev-vdW-DF2, so their agreement shows little, and RPBE has no dispersion, so it binds large fragments too weakly. A star marks what is adsorbed. Each fragment is alone in its cell on a clean face, where a film that grows is crowded and rough. Energies are electronic, with no zero-point energy unless they say so. Against 9 binding energies of H, O and small molecules on Ru, Rh and Ir, derived from measurements, the mean absolute error was 0.33 eV (29% of the mean size) in rev-vdW-DF2, 0.49 (43%) in r²SCAN+rVV10, 0.33 (29%) in optB88-vdW and 0.29 (25%) in RPBE. In rev-vdW-DF2, all of them were too strong. RPBE's error is mostly that of NH₃ and two alkanes, which it binds too weakly or not at all. In rev-vdW-DF2, 7 differences between them of over 0.2 eV (0.61 on average) were 25% off, and 100% had the right sign. So rev-vdW-DF2 missed our pass mark (0.2 eV and 25%, with differences under 50% off and 85% right in sign). Trends between faces are barely tested. No measured case had a halogen, a precursor or a large ligand, or was on Mo or a compound."], "members": [{"member": "Co(0001)", "rev-vdW-DF2": -0.1, "r²SCAN+rVV10": 0.04, "optB88-vdW": -0.06, "RPBE": -0.03}, {"member": "CoSi₂(110)", "rev-vdW-DF2": 0.1, "r²SCAN+rVV10": 0.13, "optB88-vdW": 0.09, "RPBE": -0.09}], "agreement": {"margin": 0.05, "all methods but RPBE": {"on_each_member's_sign": {"agree": 1, "disagree": 0, "too_close_to_tell": 1}, "on_each_pair's_order": {"agree": 1, "disagree": 0}}, "all methods": {"on_each_member's_sign": {"agree": 0, "disagree": 1, "too_close_to_tell": 1}, "on_each_pair's_order": {"agree": 0, "disagree": 1}}, "r²SCAN+rVV10 against rev-vdW-DF2": {"on_each_member's_sign": {"agree": 1, "disagree": 0, "too_close_to_tell": 1}, "on_each_pair's_order": {"agree": 1, "disagree": 0}, "mean_difference": 0.085, "mean_absolute_difference_as_percent_of_the_mean_size": 85.0, "mean_absolute_difference_in_changes_between_members_as_percent_of_their_mean_size": 55.0}, "optB88-vdW against rev-vdW-DF2": {"on_each_member's_sign": {"agree": 2, "disagree": 0}, "on_each_pair's_order": {"agree": 1, "disagree": 0}, "mean_difference": 0.015, "mean_absolute_difference_as_percent_of_the_mean_size": 25.0, "mean_absolute_difference_in_changes_between_members_as_percent_of_their_mean_size": 25.0}, "RPBE against rev-vdW-DF2": {"on_each_member's_sign": {"agree": 0, "disagree": 1, "too_close_to_tell": 1}, "on_each_pair's_order": {"agree": 0, "disagree": 1}, "mean_difference": -0.06, "mean_absolute_difference_as_percent_of_the_mean_size": 130.0, "mean_absolute_difference_in_changes_between_members_as_percent_of_their_mean_size": 130.0}}}, {"quantity": "the barrier, as the rise from the reactants to the highest of them, the top and the products, in eV", "methods_and_checks": ["Plane-wave PAW DFT. rev-vdW-DF2 made the structures and vibrations, from starts that learned potentials proposed, and r²SCAN+rVV10, optB88-vdW and RPBE are single points on those structures. optB88-vdW is close kin to rev-vdW-DF2, so their agreement shows little, and RPBE has no dispersion, so it binds large fragments too weakly. A star marks what is adsorbed. Each fragment is alone in its cell on a clean face, where a film that grows is crowded and rough. Energies are electronic, with no zero-point energy unless they say so. Against 15 barriers of small molecules on Ru, Rh, Ir and NiAl, derived from measurements (three are those of functionals that match molecular beams, one of them RPBE), the mean absolute error was 0.41 eV (46% of the mean size) in rev-vdW-DF2, 0.50 (55%) in r²SCAN+rVV10, 0.35 (39%) in optB88-vdW and 0.16 (18%) in RPBE. On average rev-vdW-DF2 put the 7 from the gas 0.56 eV (77%) too low, the 5 splittings on the surface 0.29 eV (31%) too low and the 3 recombinations 0.28 eV (22%) too high. In rev-vdW-DF2, 29 differences between them of over 0.2 eV (0.87 on average) were 58% off, and 86% had the right sign. So rev-vdW-DF2 missed our pass mark (0.2 eV and 25%, with differences under 50% off and 85% right in sign). RPBE met it. Trends between faces are barely tested. No measured case had a halogen, a precursor or a large ligand, or was on Mo or a silicide."], "members": [{"member": "Co(0001)", "rev-vdW-DF2": 0.48, "r²SCAN+rVV10": 0.7, "optB88-vdW": 0.54, "RPBE": 0.58}, {"member": "CoSi₂(110)", "rev-vdW-DF2": 0.47, "r²SCAN+rVV10": 0.54, "optB88-vdW": 0.48, "RPBE": 0.32}], "agreement": {"margin": 0.05, "all methods but RPBE": {"on_each_member's_sign": {"agree": 2, "disagree": 0}, "on_each_pair's_order": {"agree": 0, "disagree": 0, "too_close_to_tell": 1}}, "all methods": {"on_each_member's_sign": {"agree": 2, "disagree": 0}, "on_each_pair's_order": {"agree": 0, "disagree": 0, "too_close_to_tell": 1}}, "r²SCAN+rVV10 against rev-vdW-DF2": {"on_each_member's_sign": {"agree": 2, "disagree": 0}, "on_each_pair's_order": {"agree": 0, "disagree": 0, "too_close_to_tell": 1}, "mean_difference": 0.145, "mean_absolute_difference_as_percent_of_the_mean_size": 30.5, "mean_absolute_difference_in_changes_between_members_as_percent_of_their_mean_size": null}, "optB88-vdW against rev-vdW-DF2": {"on_each_member's_sign": {"agree": 2, "disagree": 0}, "on_each_pair's_order": {"agree": 0, "disagree": 0, "too_close_to_tell": 1}, "mean_difference": 0.035, "mean_absolute_difference_as_percent_of_the_mean_size": 7.4, "mean_absolute_difference_in_changes_between_members_as_percent_of_their_mean_size": null}, "RPBE against rev-vdW-DF2": {"on_each_member's_sign": {"agree": 2, "disagree": 0}, "on_each_pair's_order": {"agree": 0, "disagree": 0, "too_close_to_tell": 1}, "mean_difference": -0.025, "mean_absolute_difference_as_percent_of_the_mean_size": 26.3, "mean_absolute_difference_in_changes_between_members_as_percent_of_their_mean_size": null}}}]}